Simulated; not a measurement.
{"formula": "TmNiO3", "space_group": "Pnma", "property": "plasma frequency and Fermi velocity", "method": {"name": "r²SCAN+U (U = 2.4 eV on Ni)", "program": "Our DFT code and BoltzTraP2 26.3.1", "known_error": "In our tests on 28 metals, its plasma frequencies missed the measured ones by 13% in the median and were mostly too high, most of all in the magnets Fe and FeSn, at 1.7 and 2.6 times the measured."}, "notes": ["BoltzTraP2 interpolated the bands from 8645 irreducible k-points. The sums over the Fermi surface are at 300 K, without spin–orbit coupling. The plasma frequency is Drude's, unscreened. All electrons are taken to have one mean free path λ, which isn't calculated. Correlations that make electrons heavier are left out.", "These figures depend on the U, and this method can leave a real Mott insulator metallic.", "These are the figures of the magnetic order that is given, and can change much with that order.", "The remaining notes are on the crystal's structure and ground state.", "Tm is calculated as trivalent, with its 4f electrons held in the core, so their moment and levels are left out. Its PAW file is pslibrary's, regenerated with an added f projector that was set by agreement with VASP.", "r²SCAN+U can choose the wrong magnetic order, or give one to a crystal that really has none."], "caution": "The crystal's structure or ground state is in some doubt; see the notes after the results.", "values": {"plasma_frequency_eV": 1.89, "rms_fermi_velocity_1e5_m_per_s": 3.36, "resistivity_times_mean_free_path_1e-16_ohm_m2": 49.1, "lowest_plasma_frequency_eV": 1.77, "highest_plasma_frequency_eV": 1.96, "resistivity_times_mean_free_path_along_best_axis_1e-16_ohm_m2": 41.9, "resistivity_times_mean_free_path_along_worst_axis_1e-16_ohm_m2": 60.1, "spin_polarisation_of_current_percent": 100}, "structure": {"cell": {"a": 5.524, "b": 7.306, "c": 5.095}, "sites": [["Tm", "4c", 0.0814, 0.25, 0.4771], ["Ni", "4a", 0, 0, 0], ["O", "4c", 0.4661, 0.25, 0.6106], ["O", "8d", 0.1907, 0.5541, 0.6923]], "relaxed_in": "r²SCAN+U (U = 2.4 eV on Ni)", "starting_structure": "a calculated one from the Materials Project"}, "ground_state": {"method": "r²SCAN+U", "program": "our DFT code", "energy_above_hull_meV_per_atom": 0, "magnetic_order_without_4f_moments": "ferromagnetic"}, "notes_on_the_results": {"notes": ["The plasma frequency is 1.96 eV along b, 1.93 along a and 1.77 along c, with a root mean square of 1.89.", "The resistivity times λ is 41.9 × 10⁻¹⁶ Ω m² along b, 48.5 along a and 60.1 along c, with a harmonic mean of 49.1.", "The mean plasma frequency is 1.89 eV for the majority spin and 0.00 eV for the minority spin, which add in squares. In these sums the two spins have 0.12 and 0.00 states per eV and atom. With one relaxation time, the current's spin polarisation is 100%, in favour of the majority spin.", "The remaining notes are on the crystal's structure and ground state.", "The crystal comes out as a metal with its U, which suits insulators: a U favours moments, and an order of charges or orbitals that would open a gap can be missed."]}, "run_times": {"this_property": ["Our DFT code, r²SCAN+U single point with band energies, 37 runs (20 atoms, 420 k-points, spin-polarised): from 23 s (bands at 72 k-points) to 1.9 min (bands at 455 k-points) on 16 vCPUs (AMD EPYC), summing to 45 min.", "BoltzTraP2, band interpolation and Boltzmann transport, 5 runs (20 atoms, 8 bands): from 2 s (72 irreducible k-points) to 66 s (3,084 irreducible k-points) on 4 vCPUs (AMD EPYC), summing to 83 s.", "BoltzTraP2, band interpolation and Boltzmann transport (20 atoms, 8 bands, 8,645 irreducible k-points): 4.3 min on 32 vCPUs (AMD EPYC).", "Together these used 14 vCPU-hours."]}}